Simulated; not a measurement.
{"formula": "Eu3Sb4S9", "space_group": "Pnma", "property": "a calculation that gave no result", "of": "the band gap in LAK, TASK, mTASK or HLE17, semilocal stand-ins for a hybrid", "method": {"name": "a meta-GGA made for gaps, starting from the crystal as relaxed in r²SCAN", "program": "VASP 6.6.1", "settings": {"functional": "TASK"}, "in_general": "Each meta-GGA is self-consistent on the ground state's structure and magnetic order, without spin–orbit coupling. Against measured gaps, our mean signed errors for s–p semiconductors and for insulators over 4.5 eV were: TASK +0.1 and −0.5 eV, mTASK +0.4 and +0.5, LAK −0.2 and −2.4, HLE17 −0.3 and −1.7, and r²SCAN −0.6 and −2.5. All were low for oxides with empty d shells, and TASK averaged −0.7 in oxides and fluorides. VASP gives the levels, and our own scripts find the band edges. Any check in GPAW calls Libxc through a wrapper of our own for LAK and HLE17, and makes some of its PAW files afresh."}, "notes": ["Its times may leave out other runs that it had begun."], "structure": {"cell": {"a": 16.271, "b": 4.006, "c": 24.175}, "sites": [["Eu", "4c", 0.0534, 0.25, 0.2321], ["Eu", "4c", 0.1234, 0.25, 0.0559], ["Eu", "4c", 0.3239, 0.25, 0.1769], ["Sb", "4c", 0.0931, 0.25, 0.8981], ["Sb", "4c", 0.1633, 0.25, 0.5106], ["Sb", "4c", 0.2538, 0.25, 0.8208], ["Sb", "4c", 0.4699, 0.25, 0.8886], ["S", "4c", 0.0425, 0.25, 0.7007], ["S", "4c", 0.1328, 0.25, 0.3434], ["S", "4c", 0.2501, 0.25, 0.5934], ["S", "4c", 0.2571, 0.25, 0.9696], ["S", "4c", 0.299, 0.25, 0.7244], ["S", "4c", 0.3594, 0.25, 0.3023], ["S", "4c", 0.4355, 0.25, 0.0759], ["S", "4c", 0.4373, 0.25, 0.4644], ["S", "4c", 0.4515, 0.25, 0.6365]], "relaxed_in": "r²SCAN", "starting_structure": "a measured one from the Crystallography Open Database"}, "notes_on_the_results": {"notes": ["It was stopped before it finished."]}, "run_times": {"this_calculation": ["VASP, TASK ground state and band-edge search, including its r²SCAN start, unfinished (64 atoms, 20 k-points, spin-polarised): 20 h on 60 vCPUs (AMD EPYC)."]}}